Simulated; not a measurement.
{"formula": "ZnAlB", "space_group": "P3m1", "property": "plasma frequency and Fermi velocity", "method": {"name": "r²SCAN", "program": "The DFT code and BoltzTraP2 26.3.1", "known_error": "In our tests on 28 metals, its plasma frequencies missed the measured ones by 13% in the median and were mostly too high, most of all in the magnets Fe and FeSn, at 1.7 and 2.6 times the measured."}, "notes": ["BoltzTraP2 interpolated the bands from 2017 irreducible k-points. The sums over the Fermi surface are at 300 K, without spin–orbit coupling. The plasma frequency is Drude's, unscreened. All electrons are taken to have one mean free path λ, which isn't calculated. Correlations that make electrons heavier are left out."], "structure": {"cell": {"a": 2.993, "c": 9.545}, "sites": [["Zn", "1a", 0, 0, 0], ["Zn", "1b", "1/3", "2/3", 0.2064], ["Al", "1a", 0, 0, 0.4228], ["Al", "1c", "2/3", "1/3", 0.7882], ["B", "1b", "1/3", "2/3", 0.5945], ["B", "1c", "2/3", "1/3", 0.5711]], "relaxed_in": "r²SCAN", "starting_structure": "a calculated one from the Alexandria database"}, "values": {"plasma_frequency_eV": 6.64, "rms_fermi_velocity_1e5_m_per_s": 10.5, "resistivity_times_mean_free_path_1e-16_ohm_m2": 13.0, "lowest_plasma_frequency_eV": 4.98, "highest_plasma_frequency_eV": 7.34, "resistivity_times_mean_free_path_along_best_axis_1e-16_ohm_m2": 11.3, "resistivity_times_mean_free_path_along_worst_axis_1e-16_ohm_m2": 18.6}, "ground_state": {"method": "r²SCAN", "program": "dft", "energy_above_hull_meV_per_atom": 68, "magnetic_order": "none"}, "notes_on_the_results": {"notes": ["The plasma frequency is 7.34 eV in the ab plane and 4.98 along c, with a root mean square of 6.64. On their own k-mesh, these sums have 0.19 states per eV and atom at the Fermi level.", "The resistivity times λ is 11.3 × 10⁻¹⁶ Ω m² in the ab plane and 18.6 along c, with a harmonic mean of 13.0.", "The remaining notes are on the crystal's structure and ground state.", "The crystal's relaxation began in space group Cm with 6 atoms in the primitive cell, and ended within 0.03 Å of the higher symmetry of space group P3m1."]}, "run_times": {"this_property": ["r²SCAN single point with band energies, 3 runs (6 atoms, 600 k-points): from 28 s (bands at 282 k-points) to 32 s (bands at 320 k-points) on 4 vCPUs (Intel Xeon), summing to 91 s.", "r²SCAN single point with band energies, 3 runs (6 atoms, 600 k-points): from 6 s (bands at 706 k-points) to 20 s (bands at 1,008 k-points) on 16 vCPUs, summing to 41 s.", "BoltzTraP2, band interpolation and Boltzmann transport, 3 runs (6 atoms): from 10 s (6 bands, 706 irreducible k-points) to 25 s (6 bands, 2,017 irreducible k-points) on 4 vCPUs (AMD EPYC), summing to 46 s.", "Together these used 20 vCPU-minutes."]}}